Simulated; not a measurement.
{"formula": "Al2(CN2)3", "space_group": "R-3c", "property": "band gap", "method": {"name": "HSE06, without phonons or spin–orbit coupling, but for the values that name the coupling", "program": "dft"}, "notes": ["HSE06's band edges were sought on its k-mesh, at points where the ground state's bands lie at or near their edges, and where its own levels pointed to a narrower gap. So a place that symmetry doesn't fix is usually taken from those bands, and is only rough.", "Coordinates of k are in the reciprocal axes of the conventional cell."], "values": {"band_gap_eV": 4.18, "gap_type": "indirect, but nearly direct", "valence_top_at": "near k = (0.07, 0.07, 0)", "conduction_bottom_at": "Γ", "least_direct_gap_eV": 4.21, "least_direct_gap_at": "Γ", "band_gap_with_spin_orbit_eV": 4.18}, "structure": {"cell": {"a": 5.429, "c": 27.472}, "sites": [["Al", "12c", 0, 0, 0.1652], ["C", "18e", 0.3137, 0, 0.25], ["N", "36f", 0.001, 0.3874, 0.54]], "relaxed_in": "r²SCAN", "starting_structure": "a calculated one from the Alexandria database"}, "ground_state": {"method": "r²SCAN", "program": "dft", "energy_above_hull_meV_per_atom": 70, "band_gap_eV": 3.41, "magnetic_order": "none"}, "notes_on_the_results": {"notes": ["At their nearest, the two edges' k-points lie 0.16 Å⁻¹ apart.", "Spin–orbit coupling doesn't change the gap in r²SCAN on this structure, and so is taken not to change HSE06's."], "on_the_method": {"known_error": "In our tests on crystals other than halides to which it gave 4 to 6 eV, HSE06 missed 14 measured band gaps by 0.4 eV on average, nearly always too narrow, and 28 edges of absorption by as much, either way."}}, "run_times": {"this_property": ["HSE06 single point with band energies (22 atoms, 25 k-points, bands at 4 k-points): 13 s on 16 vCPUs (AMD EPYC).", "r²SCAN+SOC single point with band energies (22 atoms, 49 k-points, with a search for the band edges over many further k-points): 9 s on 16 vCPUs (AMD EPYC).", "Together these used 5.9 vCPU-minutes.", "Of these, the runs added for a study of the band edges with spin–orbit coupling (methods run: r²SCAN+SOC) used 2.4 vCPU-minutes.", "A calculation may also rest on runs that weren't added for it."]}}